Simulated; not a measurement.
{"material": "amorphous Mg₀.₇Al₀.₃O₁.₁₅ on GaN", "family": "amorphous insulators on GaN and silicon carbide", "design": {"channel": "GaN", "host": "Mg", "guest": "Al", "share": 0.3, "nitrogen": 0}, "what": "one periodic stack of amorphous Mg₀.₇Al₀.₃O₁.₁₅ and GaN(0001), with two interfaces", "formula": "Al18Ga120Mg42H18N120O78", "method": "Quenched from the melt with the learned potential PET-MAD, and partly relaxed in r²SCAN with the channel's inner planes held. The barriers use this stack's line-up, HSE06 edges for the channel, and dielectric-dependent PBE0 edges for the vibrating glass. The channel is two mirrored halves, whose backs are capped with hydrogen and face each other across a gap.", "check_against_measurements": {"summary": "Barriers for holes were compared with 18 photoemission values from three groups, mostly of simple oxides on GaN. A change of insulator within one group's values was 0.63 eV off, against 1.03 eV for predicting no change, but among the metal oxides alone it was hardly better than predicting no change. Barriers for electrons failed the same check (1.6 eV off, no better than no change), and oxynitrides, the interface's own dipole and the other properties are unchecked.", "properties": {"barrier for holes": {"bar": "missed, with an error in a change of 0.63 eV, where 0.5 was allowed and predicting no change gives 1.03", "least_change_taken_as_resolved": "0.65 eV"}}, "failed": {"barrier for electrons": "an error in a change of 1.63 eV, against a bar of 0.50 and 1.60 for predicting no change"}}, "known_limit": "Against 12 measured cases on GaN and SiC, ten of this method's conduction edges were within about 0.8 eV, as often high as low. MgO's was about 3 eV too low, and that of an oxide of Al and Ti 1.5 eV too high. So a change in the barrier for electrons between insulators was no better than predicting none.", "caveats": ["By our own rule, a cell is partly crystallised if its cations' strongest Bragg peak is over half a perfect crystal's. Glassy ones have 0.15 to 0.4 of it, and some lie between.", "The hybrid's gaps of these glasses can miss those of real films by about 2 eV either way. Silica's is 9.9 eV against a measured 8.9 (Afanas'ev and Stesmans, 2000), and MgO's barriers on GaN are 2.3 eV for holes and 0.1 for electrons, against a measured 1.2 and 2.8 (Supardan and colleagues, 2019)."], "why_null": "On GaN, this method put the conduction edge about 3 eV too low for MgO, and 1.5 eV too high for an oxide of Al and Ti, so it gives no barrier for electrons for insulators like those.", "against_photoemission": "This very pair wasn't compared. In the check's MgO on GaN, the insulator's conduction edge over the channel's valence edge is 2.91 eV below one group's measured value, and the barrier for holes is 1.12 eV above one group's measured value. This design may miss by another amount.", "quench_ps": 13.8, "partly_crystallised": false, "strongest_bragg_peak_of_the_cations": 0.313, "barriers_ev": {"electrons": null, "holes": 1.323}, "r2scan_gap_at_one_k_point_ev": 2.356, "largest_force_left_ev_angstrom": 0.062, "structure_from_learned_potential": {"lattice_angstrom": [[9.567, 5.524, 0.0], [-9.567, 5.524, 0.0], [0.0, 0.0, 46.106]], "sites_fractional": [["Ga", 0.0048, 0.5048, 0.6079], ["Ga", 0.1667, 0.8347, 0.6074], ["Ga", 0.9997, 0.9993, 0.6075], ["Ga", 0.174, 0.3404, 0.6094], ["Ga", 0.3351, 0.6711, 0.6078], ["Ga", 0.3344, 0.1684, 0.6093], ["Ga", 0.501, 0.5028, 0.6079], ["Ga", 0.6681, 0.8334, 0.6108], ["Ga", 0.5024, 0.0039, 0.6098], ["Ga", 0.6756, 0.3365, 0.6064], ["Ga", 0.8359, 0.6694, 0.608], ["Ga", 0.8358, 0.1701, 0.6083], ["N", 0.1696, 0.6702, 0.5938], ["N", 0.335, 0.0024, 0.5951], ["N", 0.1683, 0.1701, 0.5954], ["N", 0.3363, 0.5046, 0.5941], ["N", 0.5038, 0.8374, 0.5959], ["N", 0.5034, 0.335, 0.5954], ["N", 0.6687, 0.6687, 0.595], ["N", 0.8327, 0.0008, 0.5951], ["N", 0.6683, 0.1667, 0.5939], ["N", 0.8391, 0.5053, 0.5939], ["N", 0.001, 0.8344, 0.5937], ["N", 0.0051, 0.3369, 0.5952], ["Ga", 0.1671, 0.667, 0.5518], ["Ga", 0.334, 0.0005, 0.5525], ["Ga", 0.167, 0.1673, 0.5525], ["Ga", 0.3334, 0.5004, 0.5519], ["Ga", 0.5011, 0.8343, 0.5529], ["Ga", 0.5002, 0.3334, 0.5524], ["Ga", 0.667, 0.6674, 0.5524], ["Ga", 0.8327, 0.9997, 0.5526], ["Ga", 0.6666, 0.166, 0.5519], ["Ga", 0.8343, 0.5011, 0.5517], ["Ga", 0.0001, 0.8333, 0.5517], ["Ga", 0.0008, 0.3336, 0.5525], ["N", 0.0, 0.5, 0.5383], ["N", 0.1667, 0.8333, 0.5383], ["N", 0.0, 0.0, 0.5383], ["N", 0.1667, 0.3333, 0.5383], ["N", 0.3333, 0.6667, 0.5383], ["N", 0.3333, 0.1667, 0.5383], ["N", 0.5, 0.5, 0.5383], ["N", 0.6667, 0.8333, 0.5383], ["N", 0.5, 0.0, 0.5383], ["N", 0.6667, 0.3333, 0.5383], ["N", 0.8333, 0.6667, 0.5383], ["N", 0.8333, 0.1667, 0.5383], ["Ga", 0.0, 0.5, 0.4959], ["Ga", 0.1667, 0.8333, 0.4959], ["Ga", 0.0, 0.0, 0.4959], ["Ga", 0.1667, 0.3333, 0.4959], ["Ga", 0.3333, 0.6667, 0.4959], ["Ga", 0.3333, 0.1667, 0.4959], ["Ga", 0.5, 0.5, 0.4959], ["Ga", 0.6667, 0.8333, 0.4959], ["Ga", 0.5, 0.0, 0.4959], ["Ga", 0.6667, 0.3333, 0.4959], ["Ga", 0.8333, 0.6667, 0.4959], ["Ga", 0.8333, 0.1667, 0.4959], ["N", 0.1667, 0.6667, 0.482], ["N", 0.3333, 1.0, 0.482], ["N", 0.1667, 0.1667, 0.482], ["N", 0.3333, 0.5, 0.482], ["N", 0.5, 0.8333, 0.482], ["N", 0.5, 0.3333, 0.482], ["N", 0.6667, 0.6667, 0.482], ["N", 0.8333, 1.0, 0.482], ["N", 0.6667, 0.1667, 0.482], ["N", 0.8333, 0.5, 0.482], ["N", 0.0, 0.8333, 0.482], ["N", 1.0, 0.3333, 0.482], ["Ga", 0.1667, 0.6667, 0.4396], ["Ga", 0.3333, 1.0, 0.4396], ["Ga", 0.1667, 0.1667, 0.4396], ["Ga", 0.3333, 0.5, 0.4396], ["Ga", 0.5, 0.8333, 0.4396], ["Ga", 0.5, 0.3333, 0.4396], ["Ga", 0.6667, 0.6667, 0.4396], ["Ga", 0.8333, 1.0, 0.4396], ["Ga", 0.6667, 0.1667, 0.4396], ["Ga", 0.8333, 0.5, 0.4396], ["Ga", 0.0, 0.8333, 0.4396], ["Ga", 1.0, 0.3333, 0.4396], ["N", 0.0, 0.5, 0.4257], ["N", 0.1667, 0.8333, 0.4257], ["N", 0.0, 0.0, 0.4257], ["N", 0.1667, 0.3333, 0.4257], ["N", 0.3333, 0.6667, 0.4257], ["N", 0.3333, 0.1667, 0.4257], ["N", 0.5, 0.5, 0.4257], ["N", 0.6667, 0.8333, 0.4257], ["N", 0.5, 0.0, 0.4257], ["N", 0.6667, 0.3333, 0.4257], ["N", 0.8333, 0.6667, 0.4257], ["N", 0.8333, 0.1667, 0.4257], ["Ga", 0.0, 0.5, 0.3832], ["Ga", 0.1667, 0.8333, 0.3832], ["Ga", 0.0, 0.0, 0.3832], ["Ga", 0.1667, 0.3333, 0.3832], ["Ga", 0.3333, 0.6667, 0.3832], ["Ga", 0.3333, 0.1667, 0.3832], ["Ga", 0.5, 0.5, 0.3832], ["Ga", 0.6667, 0.8333, 0.3832], ["Ga", 0.5, 0.0, 0.3832], ["Ga", 0.6667, 0.3333, 0.3832], ["Ga", 0.8333, 0.6667, 0.3832], ["Ga", 0.8333, 0.1667, 0.3832], ["N", 0.1667, 0.6667, 0.3693], ["N", 0.3333, 1.0, 0.3693], ["N", 0.1667, 0.1667, 0.3693], ["N", 0.3333, 0.5, 0.3693], ["N", 0.5, 0.8333, 0.3693], ["N", 0.5, 0.3333, 0.3693], ["N", 0.6667, 0.6667, 0.3693], ["N", 0.8333, 1.0, 0.3693], ["N", 0.6667, 0.1667, 0.3693], ["N", 0.8333, 0.5, 0.3693], ["N", 0.0, 0.8333, 0.3693], ["N", 1.0, 0.3333, 0.3693], ["H", 0.3333, 1.0, 0.3472], ["H", 0.1667, 0.1667, 0.3472], ["H", 0.3333, 0.5, 0.3472], ["H", 0.5, 0.8333, 0.3472], ["H", 0.6667, 0.6667, 0.3472], ["H", 0.6667, 0.1667, 0.3472], ["H", 0.8333, 0.5, 0.3472], ["H", 0.0, 0.8333, 0.3472], ["H", 1.0, 0.3333, 0.3472], ["Ga", 0.0005, 0.503, 0.9996], ["Ga", 0.1694, 0.8354, 0.004], ["Ga", 0.9975, 0.0007, 0.0014], ["Ga", 0.1694, 0.334, 0.9989], ["Ga", 0.3304, 0.6648, 0.9962], ["Ga", 0.3323, 0.1656, 0.9999], ["Ga", 0.5002, 0.4991, 0.9989], ["Ga", 0.6612, 0.8307, 0.9997], ["Ga", 0.5048, 0.0008, 0.0014], ["Ga", 0.6647, 0.3346, 0.9994], ["Ga", 0.836, 0.6712, 0.0031], ["Ga", 0.8317, 0.1677, 0.9994], ["N", 0.1675, 0.6646, 0.0141], ["N", 0.3371, 0.004, 0.0144], ["N", 0.1678, 0.1684, 0.0137], ["N", 0.3333, 0.5006, 0.0124], ["N", 0.4937, 0.8284, 0.0139], ["N", 0.4972, 0.3316, 0.0137], ["N", 0.6653, 0.6658, 0.014], ["N", 0.8298, 0.0005, 0.0139], ["N", 0.6695, 0.1711, 0.0142], ["N", 0.8333, 0.4996, 0.014], ["N", 0.0019, 0.8379, 0.0156], ["N", 0.0019, 0.3352, 0.012], ["Ga", 0.1676, 0.6654, 0.0564], ["Ga", 0.3346, 0.0015, 0.0568], ["Ga", 0.1672, 0.1673, 0.0563], ["Ga", 0.3335, 0.5007, 0.0554], ["Ga", 0.4985, 0.8317, 0.056], ["Ga", 0.4997, 0.3333, 0.0561], ["Ga", 0.6657, 0.6665, 0.0564], ["Ga", 0.8323, 0.9999, 0.0562], ["Ga", 0.6675, 0.1677, 0.0564], ["Ga", 0.8334, 0.4991, 0.0564], ["Ga", 0.0, 0.8341, 0.0575], ["Ga", 0.0003, 0.3334, 0.0557], ["N", 0.0, 0.5, 0.0702], ["N", 0.1667, 0.8333, 0.0702], ["N", 0.0, 0.0, 0.0702], ["N", 0.1667, 0.3333, 0.0702], ["N", 0.3333, 0.6667, 0.0702], ["N", 0.3333, 0.1667, 0.0702], ["N", 0.5, 0.5, 0.0702], ["N", 0.6667, 0.8333, 0.0702], ["N", 0.5, 0.0, 0.0702], ["N", 0.6667, 0.3333, 0.0702], ["N", 0.8333, 0.6667, 0.0702], ["N", 0.8333, 0.1667, 0.0702], ["Ga", 0.0, 0.5, 0.1127], ["Ga", 0.1667, 0.8333, 0.1127], ["Ga", 0.0, 0.0, 0.1127], ["Ga", 0.1667, 0.3333, 0.1127], ["Ga", 0.3333, 0.6667, 0.1127], ["Ga", 0.3333, 0.1667, 0.1127], ["Ga", 0.5, 0.5, 0.1127], ["Ga", 0.6667, 0.8333, 0.1127], ["Ga", 0.5, 0.0, 0.1127], ["Ga", 0.6667, 0.3333, 0.1127], ["Ga", 0.8333, 0.6667, 0.1127], ["Ga", 0.8333, 0.1667, 0.1127], ["N", 0.1667, 0.6667, 0.1265], ["N", 0.3333, 1.0, 0.1265], ["N", 0.1667, 0.1667, 0.1265], ["N", 0.3333, 0.5, 0.1265], ["N", 0.5, 0.8333, 0.1265], ["N", 0.5, 0.3333, 0.1265], ["N", 0.6667, 0.6667, 0.1265], ["N", 0.8333, 1.0, 0.1265], ["N", 0.6667, 0.1667, 0.1265], ["N", 0.8333, 0.5, 0.1265], ["N", 0.0, 0.8333, 0.1265], ["N", 1.0, 0.3333, 0.1265], ["Ga", 0.1667, 0.6667, 0.169], ["Ga", 0.3333, 1.0, 0.169], ["Ga", 0.1667, 0.1667, 0.169], ["Ga", 0.3333, 0.5, 0.169], ["Ga", 0.5, 0.8333, 0.169], ["Ga", 0.5, 0.3333, 0.169], ["Ga", 0.6667, 0.6667, 0.169], ["Ga", 0.8333, 1.0, 0.169], ["Ga", 0.6667, 0.1667, 0.169], ["Ga", 0.8333, 0.5, 0.169], ["Ga", 0.0, 0.8333, 0.169], ["Ga", 1.0, 0.3333, 0.169], ["N", 0.0, 0.5, 0.1829], ["N", 0.1667, 0.8333, 0.1829], ["N", 0.0, 0.0, 0.1829], ["N", 0.1667, 0.3333, 0.1829], ["N", 0.3333, 0.6667, 0.1829], ["N", 0.3333, 0.1667, 0.1829], ["N", 0.5, 0.5, 0.1829], ["N", 0.6667, 0.8333, 0.1829], ["N", 0.5, 0.0, 0.1829], ["N", 0.6667, 0.3333, 0.1829], ["N", 0.8333, 0.6667, 0.1829], ["N", 0.8333, 0.1667, 0.1829], ["Ga", 0.0, 0.5, 0.2253], ["Ga", 0.1667, 0.8333, 0.2253], ["Ga", 0.0, 0.0, 0.2253], ["Ga", 0.1667, 0.3333, 0.2253], ["Ga", 0.3333, 0.6667, 0.2253], ["Ga", 0.3333, 0.1667, 0.2253], ["Ga", 0.5, 0.5, 0.2253], ["Ga", 0.6667, 0.8333, 0.2253], ["Ga", 0.5, 0.0, 0.2253], ["Ga", 0.6667, 0.3333, 0.2253], ["Ga", 0.8333, 0.6667, 0.2253], ["Ga", 0.8333, 0.1667, 0.2253], ["N", 0.1667, 0.6667, 0.2392], ["N", 0.3333, 1.0, 0.2392], ["N", 0.1667, 0.1667, 0.2392], ["N", 0.3333, 0.5, 0.2392], ["N", 0.5, 0.8333, 0.2392], ["N", 0.5, 0.3333, 0.2392], ["N", 0.6667, 0.6667, 0.2392], ["N", 0.8333, 1.0, 0.2392], ["N", 0.6667, 0.1667, 0.2392], ["N", 0.8333, 0.5, 0.2392], ["N", 0.0, 0.8333, 0.2392], ["N", 1.0, 0.3333, 0.2392], ["H", 0.3333, 1.0, 0.2613], ["H", 0.1667, 0.1667, 0.2613], ["H", 0.3333, 0.5, 0.2613], ["H", 0.5, 0.8333, 0.2613], ["H", 0.6667, 0.6667, 0.2613], ["H", 0.6667, 0.1667, 0.2613], ["H", 0.8333, 0.5, 0.2613], ["H", 0.0, 0.8333, 0.2613], ["H", 1.0, 0.3333, 0.2613], ["O", 0.7135, 0.8663, 0.8334], ["O", 0.9054, 0.1768, 0.8015], ["Al", 0.0317, 0.4266, 0.8756], ["O", 0.8947, 0.471, 0.8695], ["Mg", 0.9037, 0.8853, 0.8332], ["Al", 0.932, 0.1655, 0.7643], ["O", 0.0002, 0.0247, 0.9618], ["Mg", 0.1455, 0.3422, 0.7272], ["O", 0.3277, 0.6485, 0.9555], ["Mg", 0.5256, 0.3449, 0.6623], ["Al", 0.686, 0.6833, 0.6737], ["Mg", 0.9271, 0.6314, 0.8299], ["Al", 0.3499, 0.5339, 0.6669], ["O", 0.3716, 0.872, 0.9158], ["O", 0.8607, 0.6764, 0.9632], ["Mg", 0.0089, 0.3394, 0.67], ["O", 0.72, 0.1939, 0.8379], ["Mg", 0.3694, 0.5064, 0.9346], ["Mg", 0.3745, 0.6517, 0.8673], ["Mg", 0.6358, 0.682, 0.8117], ["O", 0.3827, 0.3624, 0.9079], ["Mg", 0.8197, 0.9916, 0.9452], ["O", 0.513, 0.0108, 0.9621], ["Al", 0.2954, 0.6612, 0.7245], ["Al", 0.7626, 0.4018, 0.774], ["Mg", 0.3828, 0.5776, 0.784], ["O", 0.1918, 0.5628, 0.8882], ["Mg", 0.28, 0.2065, 0.8794], ["O", 0.1952, 0.3574, 0.6504], ["O", 0.2088, 0.5189, 0.6947], ["O", 0.9764, 0.0617, 0.8577], ["O", 0.9672, 0.3182, 0.7442], ["Mg", 0.4981, 0.8134, 0.9366], ["Al", 0.4388, 0.4126, 0.835], ["O", 0.6567, 0.8381, 0.9607], ["O", 0.5073, 0.026, 0.6499], ["O", 0.8593, 0.5574, 0.7544], ["O", 0.5855, 0.7188, 0.7707], ["Al", 0.9529, 0.1159, 0.8908], ["O", 0.8334, 0.1792, 0.6483], ["O", 0.5466, 0.2178, 0.6911], ["O", 0.0109, 0.524, 0.9577], ["O", 0.3257, 0.1245, 0.767], ["Mg", 0.8923, 0.6265, 0.8891], ["O", 0.0503, 0.8945, 0.7496], ["Mg", 0.1359, 0.8144, 0.7208], ["Mg", 0.5134, 0.8629, 0.6873], ["Mg", 0.9373, 0.7361, 0.7757], ["Al", 0.1654, 0.6778, 0.6676], ["O", 0.9805, 0.2861, 0.9015], ["Mg", 0.3367, 0.9745, 0.9455], ["Mg", 0.6582, 0.1751, 0.9418], ["O", 0.7029, 0.5196, 0.9045], ["Mg", 0.9661, 0.5041, 0.7276], ["Mg", 0.9978, 0.9943, 0.7187], ["Al", 0.1458, 0.0492, 0.7714], ["O", 0.2614, 0.0176, 0.8718], ["Mg", 0.424, 0.9894, 0.8817], ["O", 0.0838, 0.1567, 0.7544], ["Mg", 0.4542, 0.3257, 0.7716], ["O", 0.545, 0.3535, 0.8531], ["O", 0.9981, 0.9855, 0.6475], ["O", 0.0925, 0.7608, 0.8065], ["Al", 0.6063, 0.8809, 0.758], ["O", 0.4586, 0.4629, 0.7985], ["O", 0.6756, 0.8234, 0.6509], ["O", 0.1013, 0.1034, 0.9085], ["Mg", 0.714, 0.0285, 0.8176], ["O", 0.2934, 0.7991, 0.6944], ["Mg", 0.5553, 0.2125, 0.8293], ["O", 0.5127, 0.6418, 0.6916], ["O", 0.0074, 0.6618, 0.691], ["O", 0.0512, 0.7311, 0.9142], ["O", 0.1537, 0.6604, 0.744], ["O", 0.6954, 0.289, 0.7422], ["O", 0.0389, 0.3549, 0.8425], ["O", 0.1679, 0.3208, 0.9567], ["O", 0.8314, 0.1779, 0.9584], ["O", 0.6532, 0.3395, 0.9591], ["Al", 0.6255, 0.3619, 0.7165], ["O", 0.5981, 0.2953, 0.7912], ["O", 0.7866, 0.989, 0.9038], ["Mg", 0.0027, 0.3439, 0.9426], ["O", 0.0844, 0.0224, 0.8077], ["O", 0.9542, 0.7763, 0.8614], ["O", 0.8957, 0.4465, 0.8024], ["O", 0.1684, 0.8273, 0.9643], ["O", 0.3029, 0.6609, 0.8072], ["O", 0.7006, 0.3441, 0.6464], ["O", 0.4752, 0.8077, 0.7305], ["Al", 0.1537, 0.1561, 0.9449], ["Mg", 0.476, 0.0871, 0.7786], ["Mg", 0.1553, 0.1556, 0.6663], ["O", 0.4744, 0.8611, 0.8593], ["Mg", 0.0813, 0.1972, 0.8283], ["O", 0.6846, 0.0533, 0.6919], ["O", 0.3999, 0.0263, 0.8189], ["O", 0.7794, 0.0255, 0.7486], ["Mg", 0.0807, 0.9115, 0.8897], ["O", 0.816, 0.6979, 0.8089], ["Mg", 0.477, 0.2931, 0.9338], ["Al", 0.8517, 0.5095, 0.6706], ["O", 0.521, 0.4149, 0.7348], ["O", 0.6956, 0.5059, 0.6887], ["O", 0.3353, 0.1761, 0.65], ["Mg", 0.6805, 0.3507, 0.8813], ["Mg", 0.7841, 0.1953, 0.722], ["Mg", 0.3279, 0.0065, 0.6708], ["O", 0.8592, 0.3704, 0.6929], ["Mg", 0.5152, 0.5891, 0.7333], ["Mg", 0.2015, 0.9522, 0.8282], ["Al", 0.8869, 0.3083, 0.8231], ["Mg", 0.5431, 0.5321, 0.8885], ["Mg", 0.6942, 0.5359, 0.9459], ["O", 0.8437, 0.6726, 0.649], ["O", 0.1392, 0.966, 0.6925], ["O", 0.3123, 0.5216, 0.7445], ["Mg", 0.2168, 0.6886, 0.9192], ["O", 0.3068, 0.145, 0.9569], ["O", 0.3174, 0.6617, 0.6482], ["O", 0.2701, 0.2866, 0.843], ["O", 0.5068, 0.4846, 0.9592], ["O", 0.555, 0.1869, 0.9069], ["Mg", 0.416, 0.8558, 0.8185], ["O", 0.5001, 0.5818, 0.8501], ["O", 0.5628, 0.9629, 0.7865], ["Mg", 0.6451, 0.8589, 0.8742], ["O", 0.1562, 0.8241, 0.6479], ["O", 0.8471, 0.8313, 0.6921], ["O", 0.0133, 0.5204, 0.6485], ["O", 0.5004, 0.6798, 0.9045], ["Al", 0.6653, 0.1748, 0.6675], ["Mg", 0.8298, 0.0087, 0.6704], ["Al", 0.9949, 0.8345, 0.669], ["O", 0.49, 0.5012, 0.6484], ["Mg", 0.1363, 0.6332, 0.7875], ["Al", 0.0137, 0.6884, 0.9505], ["O", 0.0285, 0.1754, 0.6951]]}, "structure_after_r2scan": {"lattice_angstrom": [[9.567, 5.524, 0.0], [-9.567, 5.524, 0.0], [0.0, 0.0, 46.106]], "sites_fractional": [["Ga", 0.0036, 0.5043, 0.608], ["Ga", 0.1645, 0.8329, 0.6077], ["Ga", 0.9981, 0.9984, 0.6077], ["Ga", 0.1734, 0.3403, 0.6098], ["Ga", 0.3345, 0.6715, 0.6075], ["Ga", 0.3323, 0.1667, 0.6096], ["Ga", 0.5004, 0.5026, 0.6078], ["Ga", 0.6666, 0.8317, 0.6104], ["Ga", 0.5013, 0.0034, 0.6097], ["Ga", 0.6744, 0.3357, 0.6064], ["Ga", 0.8345, 0.6682, 0.608], ["Ga", 0.8344, 0.1691, 0.6083], ["N", 0.1683, 0.6694, 0.5937], ["N", 0.3331, 0.001, 0.5952], ["N", 0.167, 0.1698, 0.5955], ["N", 0.3356, 0.5043, 0.5941], ["N", 0.5032, 0.8374, 0.5955], ["N", 0.5019, 0.3338, 0.5955], ["N", 0.6679, 0.6675, 0.5946], ["N", 0.8317, 0.0, 0.595], ["N", 0.6675, 0.1664, 0.5938], ["N", 0.8379, 0.5044, 0.5938], ["N", 0.9995, 0.8336, 0.5937], ["N", 0.0044, 0.3365, 0.5953], ["Ga", 0.1668, 0.667, 0.5519], ["Ga", 0.3336, 0.0003, 0.5527], ["Ga", 0.1668, 0.1674, 0.5528], ["Ga", 0.3332, 0.5003, 0.5521], ["Ga", 0.5011, 0.8344, 0.5529], ["Ga", 0.4999, 0.3331, 0.5526], ["Ga", 0.667, 0.6672, 0.5524], ["Ga", 0.8326, 0.9997, 0.5527], ["Ga", 0.6665, 0.1659, 0.552], ["Ga", 0.8344, 0.5011, 0.5518], ["Ga", 1.0, 0.8332, 0.5519], ["Ga", 0.0009, 0.3337, 0.5527], ["N", 0.0, 0.5, 0.5383], ["N", 0.1667, 0.8333, 0.5383], ["N", 0.0, 0.0, 0.5383], ["N", 0.1667, 0.3333, 0.5383], ["N", 0.3333, 0.6667, 0.5383], ["N", 0.3333, 0.1667, 0.5383], ["N", 0.5, 0.5, 0.5383], ["N", 0.6667, 0.8333, 0.5383], ["N", 0.5, 0.0, 0.5383], ["N", 0.6667, 0.3333, 0.5383], ["N", 0.8333, 0.6667, 0.5383], ["N", 0.8333, 0.1667, 0.5383], ["Ga", 0.0, 0.5, 0.4959], ["Ga", 0.1667, 0.8333, 0.4959], ["Ga", 0.0, 0.0, 0.4959], ["Ga", 0.1667, 0.3333, 0.4959], ["Ga", 0.3333, 0.6667, 0.4959], ["Ga", 0.3333, 0.1667, 0.4959], ["Ga", 0.5, 0.5, 0.4959], ["Ga", 0.6667, 0.8333, 0.4959], ["Ga", 0.5, 0.0, 0.4959], ["Ga", 0.6667, 0.3333, 0.4959], ["Ga", 0.8333, 0.6667, 0.4959], ["Ga", 0.8333, 0.1667, 0.4959], ["N", 0.1667, 0.6667, 0.482], ["N", 0.3333, 1.0, 0.482], ["N", 0.1667, 0.1667, 0.482], ["N", 0.3333, 0.5, 0.482], ["N", 0.5, 0.8333, 0.482], ["N", 0.5, 0.3333, 0.482], ["N", 0.6667, 0.6667, 0.482], ["N", 0.8333, 1.0, 0.482], ["N", 0.6667, 0.1667, 0.482], ["N", 0.8333, 0.5, 0.482], ["N", 0.0, 0.8333, 0.482], ["N", 1.0, 0.3333, 0.482], ["Ga", 0.1667, 0.6667, 0.4396], ["Ga", 0.3333, 1.0, 0.4396], ["Ga", 0.1667, 0.1667, 0.4396], ["Ga", 0.3333, 0.5, 0.4396], ["Ga", 0.5, 0.8333, 0.4396], ["Ga", 0.5, 0.3333, 0.4396], ["Ga", 0.6667, 0.6667, 0.4396], ["Ga", 0.8333, 1.0, 0.4396], ["Ga", 0.6667, 0.1667, 0.4396], ["Ga", 0.8333, 0.5, 0.4396], ["Ga", 0.0, 0.8333, 0.4396], ["Ga", 1.0, 0.3333, 0.4396], ["N", 0.0, 0.5, 0.4257], ["N", 0.1667, 0.8333, 0.4257], ["N", 0.0, 0.0, 0.4257], ["N", 0.1667, 0.3333, 0.4257], ["N", 0.3333, 0.6667, 0.4257], ["N", 0.3333, 0.1667, 0.4257], ["N", 0.5, 0.5, 0.4257], ["N", 0.6667, 0.8333, 0.4257], ["N", 0.5, 0.0, 0.4257], ["N", 0.6667, 0.3333, 0.4257], ["N", 0.8333, 0.6667, 0.4257], ["N", 0.8333, 0.1667, 0.4257], ["Ga", 0.0, 0.5, 0.3832], ["Ga", 0.1667, 0.8333, 0.3832], ["Ga", 0.0, 0.0, 0.3832], ["Ga", 0.1667, 0.3333, 0.3832], ["Ga", 0.3333, 0.6667, 0.3832], ["Ga", 0.3333, 0.1667, 0.3832], ["Ga", 0.5, 0.5, 0.3832], ["Ga", 0.6667, 0.8333, 0.3832], ["Ga", 0.5, 0.0, 0.3832], ["Ga", 0.6667, 0.3333, 0.3832], ["Ga", 0.8333, 0.6667, 0.3832], ["Ga", 0.8333, 0.1667, 0.3832], ["N", 0.1667, 0.6667, 0.3693], ["N", 0.3333, 1.0, 0.3693], ["N", 0.1667, 0.1667, 0.3693], ["N", 0.3333, 0.5, 0.3693], ["N", 0.5, 0.8333, 0.3693], ["N", 0.5, 0.3333, 0.3693], ["N", 0.6667, 0.6667, 0.3693], ["N", 0.8333, 1.0, 0.3693], ["N", 0.6667, 0.1667, 0.3693], ["N", 0.8333, 0.5, 0.3693], ["N", 0.0, 0.8333, 0.3693], ["N", 1.0, 0.3333, 0.3693], ["H", 0.3333, 1.0, 0.3472], ["H", 0.1667, 0.1667, 0.3472], ["H", 0.3333, 0.5, 0.3472], ["H", 0.5, 0.8333, 0.3472], ["H", 0.6667, 0.6667, 0.3472], ["H", 0.6667, 0.1667, 0.3472], ["H", 0.8333, 0.5, 0.3472], ["H", 0.0, 0.8333, 0.3472], ["H", 1.0, 0.3333, 0.3472], ["Ga", 0.9995, 0.5006, 0.9995], ["Ga", 0.1677, 0.8326, 0.0037], ["Ga", 0.9961, 0.9981, 0.0016], ["Ga", 0.168, 0.3309, 0.9988], ["Ga", 0.3288, 0.661, 0.9965], ["Ga", 0.3306, 0.1624, 0.9997], ["Ga", 0.498, 0.4956, 0.999], ["Ga", 0.6587, 0.8276, 1.0], ["Ga", 0.5025, 0.9979, 0.0013], ["Ga", 0.6631, 0.3312, 0.9993], ["Ga", 0.8337, 0.6683, 0.003], ["Ga", 0.8297, 0.1647, 0.9995], ["N", 0.1663, 0.6624, 0.0142], ["N", 0.3348, 0.0009, 0.0144], ["N", 0.1668, 0.1659, 0.0138], ["N", 0.3319, 0.4974, 0.0127], ["N", 0.4918, 0.8259, 0.014], ["N", 0.4958, 0.3284, 0.0137], ["N", 0.6636, 0.663, 0.0141], ["N", 0.8281, 0.9978, 0.0141], ["N", 0.6677, 0.1683, 0.0143], ["N", 0.832, 0.497, 0.014], ["N", 0.0002, 0.8349, 0.0155], ["N", 0.0009, 0.3328, 0.0121], ["Ga", 0.1675, 0.6652, 0.0563], ["Ga", 0.3343, 0.0012, 0.0567], ["Ga", 0.1673, 0.1672, 0.0562], ["Ga", 0.3333, 0.5003, 0.0554], ["Ga", 0.4982, 0.8316, 0.056], ["Ga", 0.4995, 0.3328, 0.056], ["Ga", 0.6656, 0.6662, 0.0563], ["Ga", 0.832, 0.9997, 0.0562], ["Ga", 0.6671, 0.1674, 0.0563], ["Ga", 0.8331, 0.4988, 0.0563], ["Ga", 0.9999, 0.8339, 0.0573], ["Ga", 0.0003, 0.3333, 0.0556], ["N", 0.0, 0.5, 0.0702], ["N", 0.1667, 0.8333, 0.0702], ["N", 0.0, 0.0, 0.0702], ["N", 0.1667, 0.3333, 0.0702], ["N", 0.3333, 0.6667, 0.0702], ["N", 0.3333, 0.1667, 0.0702], ["N", 0.5, 0.5, 0.0702], ["N", 0.6667, 0.8333, 0.0702], ["N", 0.5, 0.0, 0.0702], ["N", 0.6667, 0.3333, 0.0702], ["N", 0.8333, 0.6667, 0.0702], ["N", 0.8333, 0.1667, 0.0702], ["Ga", 0.0, 0.5, 0.1127], ["Ga", 0.1667, 0.8333, 0.1127], ["Ga", 0.0, 0.0, 0.1127], ["Ga", 0.1667, 0.3333, 0.1127], ["Ga", 0.3333, 0.6667, 0.1127], ["Ga", 0.3333, 0.1667, 0.1127], ["Ga", 0.5, 0.5, 0.1127], ["Ga", 0.6667, 0.8333, 0.1127], ["Ga", 0.5, 0.0, 0.1127], ["Ga", 0.6667, 0.3333, 0.1127], ["Ga", 0.8333, 0.6667, 0.1127], ["Ga", 0.8333, 0.1667, 0.1127], ["N", 0.1667, 0.6667, 0.1265], ["N", 0.3333, 1.0, 0.1265], ["N", 0.1667, 0.1667, 0.1265], ["N", 0.3333, 0.5, 0.1265], ["N", 0.5, 0.8333, 0.1265], ["N", 0.5, 0.3333, 0.1265], ["N", 0.6667, 0.6667, 0.1265], ["N", 0.8333, 1.0, 0.1265], ["N", 0.6667, 0.1667, 0.1265], ["N", 0.8333, 0.5, 0.1265], ["N", 0.0, 0.8333, 0.1265], ["N", 1.0, 0.3333, 0.1265], ["Ga", 0.1667, 0.6667, 0.169], ["Ga", 0.3333, 1.0, 0.169], ["Ga", 0.1667, 0.1667, 0.169], ["Ga", 0.3333, 0.5, 0.169], ["Ga", 0.5, 0.8333, 0.169], ["Ga", 0.5, 0.3333, 0.169], ["Ga", 0.6667, 0.6667, 0.169], ["Ga", 0.8333, 1.0, 0.169], ["Ga", 0.6667, 0.1667, 0.169], ["Ga", 0.8333, 0.5, 0.169], ["Ga", 0.0, 0.8333, 0.169], ["Ga", 1.0, 0.3333, 0.169], ["N", 0.0, 0.5, 0.1829], ["N", 0.1667, 0.8333, 0.1829], ["N", 0.0, 0.0, 0.1829], ["N", 0.1667, 0.3333, 0.1829], ["N", 0.3333, 0.6667, 0.1829], ["N", 0.3333, 0.1667, 0.1829], ["N", 0.5, 0.5, 0.1829], ["N", 0.6667, 0.8333, 0.1829], ["N", 0.5, 0.0, 0.1829], ["N", 0.6667, 0.3333, 0.1829], ["N", 0.8333, 0.6667, 0.1829], ["N", 0.8333, 0.1667, 0.1829], ["Ga", 0.0, 0.5, 0.2253], ["Ga", 0.1667, 0.8333, 0.2253], ["Ga", 0.0, 0.0, 0.2253], ["Ga", 0.1667, 0.3333, 0.2253], ["Ga", 0.3333, 0.6667, 0.2253], ["Ga", 0.3333, 0.1667, 0.2253], ["Ga", 0.5, 0.5, 0.2253], ["Ga", 0.6667, 0.8333, 0.2253], ["Ga", 0.5, 0.0, 0.2253], ["Ga", 0.6667, 0.3333, 0.2253], ["Ga", 0.8333, 0.6667, 0.2253], ["Ga", 0.8333, 0.1667, 0.2253], ["N", 0.1667, 0.6667, 0.2392], ["N", 0.3333, 1.0, 0.2392], ["N", 0.1667, 0.1667, 0.2392], ["N", 0.3333, 0.5, 0.2392], ["N", 0.5, 0.8333, 0.2392], ["N", 0.5, 0.3333, 0.2392], ["N", 0.6667, 0.6667, 0.2392], ["N", 0.8333, 1.0, 0.2392], ["N", 0.6667, 0.1667, 0.2392], ["N", 0.8333, 0.5, 0.2392], ["N", 0.0, 0.8333, 0.2392], ["N", 1.0, 0.3333, 0.2392], ["H", 0.3333, 1.0, 0.2613], ["H", 0.1667, 0.1667, 0.2613], ["H", 0.3333, 0.5, 0.2613], ["H", 0.5, 0.8333, 0.2613], ["H", 0.6667, 0.6667, 0.2613], ["H", 0.6667, 0.1667, 0.2613], ["H", 0.8333, 0.5, 0.2613], ["H", 0.0, 0.8333, 0.2613], ["H", 1.0, 0.3333, 0.2613], ["O", 0.699, 0.8544, 0.8342], ["O", 0.8861, 0.1634, 0.8025], ["Al", 0.0198, 0.4104, 0.8767], ["O", 0.8832, 0.4539, 0.8713], ["Mg", 0.8873, 0.8711, 0.8341], ["Al", 0.9147, 0.1528, 0.7654], ["O", 0.9962, 0.0211, 0.9622], ["Mg", 0.1297, 0.3237, 0.729], ["O", 0.3236, 0.6389, 0.9561], ["Mg", 0.5206, 0.341, 0.6623], ["Al", 0.6777, 0.6772, 0.6731], ["Mg", 0.9121, 0.6199, 0.8298], ["Al", 0.347, 0.5362, 0.6665], ["O", 0.3636, 0.857, 0.9162], ["O", 0.8545, 0.6699, 0.9631], ["Mg", 0.0053, 0.3385, 0.6701], ["O", 0.7043, 0.1838, 0.8397], ["Mg", 0.3622, 0.4943, 0.9348], ["Mg", 0.3614, 0.6358, 0.8686], ["Mg", 0.6201, 0.6723, 0.8121], ["O", 0.3707, 0.347, 0.9085], ["Mg", 0.8146, 0.9855, 0.9456], ["O", 0.5075, 0.0073, 0.9622], ["Al", 0.2844, 0.655, 0.7246], ["Al", 0.7509, 0.3933, 0.7747], ["Mg", 0.3653, 0.5624, 0.7831], ["O", 0.1797, 0.5442, 0.8902], ["Mg", 0.2679, 0.1915, 0.8798], ["O", 0.1949, 0.3597, 0.6507], ["O", 0.1999, 0.5335, 0.6926], ["O", 0.9638, 0.0461, 0.8583], ["O", 0.9547, 0.3072, 0.7453], ["Mg", 0.4924, 0.7998, 0.9362], ["Al", 0.4208, 0.3978, 0.8346], ["O", 0.6512, 0.8327, 0.9611], ["O", 0.5049, 0.0262, 0.6496], ["O", 0.853, 0.5518, 0.7562], ["O", 0.5686, 0.7059, 0.7708], ["Al", 0.9414, 0.1009, 0.8913], ["O", 0.8304, 0.176, 0.6482], ["O", 0.5431, 0.2142, 0.6908], ["O", 0.0093, 0.5201, 0.9577], ["O", 0.3095, 0.1094, 0.767], ["Mg", 0.8806, 0.6104, 0.8898], ["O", 0.0361, 0.8847, 0.7497], ["Mg", 0.1263, 0.8095, 0.7209], ["Mg", 0.503, 0.8656, 0.6885], ["Mg", 0.9244, 0.7296, 0.7766], ["Al", 0.1617, 0.6713, 0.6687], ["O", 0.969, 0.2699, 0.9022], ["Mg", 0.3328, 0.9672, 0.9446], ["Mg", 0.6537, 0.1676, 0.9415], ["O", 0.6897, 0.5019, 0.9047], ["Mg", 0.9528, 0.4954, 0.7281], ["Mg", 0.9862, 0.9847, 0.7187], ["Al", 0.1302, 0.037, 0.7719], ["O", 0.2478, 0.0019, 0.8727], ["Mg", 0.4097, 0.972, 0.8816], ["O", 0.0672, 0.1443, 0.7555], ["Mg", 0.4396, 0.3112, 0.7709], ["O", 0.531, 0.3428, 0.8533], ["O", 0.9935, 0.9826, 0.6475], ["O", 0.0787, 0.7503, 0.807], ["Al", 0.591, 0.8695, 0.7587], ["O", 0.4357, 0.4433, 0.7979], ["O", 0.672, 0.8176, 0.6501], ["O", 0.0907, 0.0908, 0.9089], ["Mg", 0.6958, 0.016, 0.8191], ["O", 0.2885, 0.8067, 0.694], ["Mg", 0.5409, 0.2019, 0.8293], ["O", 0.5042, 0.6362, 0.6914], ["O", 0.9997, 0.6586, 0.6908], ["O", 0.0416, 0.7198, 0.9142], ["O", 0.1432, 0.6546, 0.7437], ["O", 0.6931, 0.2909, 0.7416], ["O", 0.0246, 0.3402, 0.8433], ["O", 0.1646, 0.3147, 0.9569], ["O", 0.8275, 0.1727, 0.9587], ["O", 0.6501, 0.333, 0.9591], ["Al", 0.6171, 0.3568, 0.7163], ["O", 0.5837, 0.2805, 0.7907], ["O", 0.775, 0.9746, 0.9045], ["Mg", 0.9995, 0.3372, 0.9426], ["O", 0.0683, 0.0081, 0.808], ["O", 0.9374, 0.76, 0.8622], ["O", 0.8784, 0.4335, 0.8039], ["O", 0.1635, 0.8221, 0.964], ["O", 0.2864, 0.6478, 0.8058], ["O", 0.6977, 0.3426, 0.6463], ["O", 0.4621, 0.8011, 0.7309], ["Al", 0.1497, 0.1498, 0.9447], ["Mg", 0.4562, 0.0695, 0.7797], ["Mg", 0.1509, 0.1496, 0.6674], ["O", 0.4584, 0.8431, 0.8596], ["Mg", 0.066, 0.1829, 0.829], ["O", 0.6798, 0.0497, 0.6918], ["O", 0.3857, 0.0131, 0.8201], ["O", 0.763, 0.0147, 0.7492], ["Mg", 0.0666, 0.8967, 0.8901], ["O", 0.7997, 0.6862, 0.8094], ["Mg", 0.4733, 0.284, 0.9334], ["Al", 0.8467, 0.5065, 0.6704], ["O", 0.507, 0.4032, 0.7342], ["O", 0.6893, 0.5013, 0.6888], ["O", 0.3301, 0.1719, 0.6501], ["Mg", 0.6693, 0.3328, 0.8807], ["Mg", 0.7741, 0.1883, 0.7224], ["Mg", 0.3195, 0.9978, 0.671], ["O", 0.8538, 0.365, 0.6924], ["Mg", 0.5032, 0.5783, 0.7328], ["Mg", 0.1872, 0.9402, 0.8286], ["Al", 0.8715, 0.2956, 0.8244], ["Mg", 0.5307, 0.5128, 0.8875], ["Mg", 0.6877, 0.5276, 0.9459], ["O", 0.8381, 0.6675, 0.6488], ["O", 0.13, 0.9618, 0.6926], ["O", 0.2976, 0.5097, 0.7429], ["Mg", 0.2074, 0.674, 0.9209], ["O", 0.302, 0.1385, 0.9571], ["O", 0.3178, 0.6643, 0.6475], ["O", 0.2545, 0.2701, 0.8436], ["O", 0.5019, 0.4779, 0.9595], ["O", 0.5435, 0.1726, 0.9073], ["Mg", 0.3981, 0.839, 0.8189], ["O", 0.4832, 0.5665, 0.8497], ["O", 0.5465, 0.9492, 0.7874], ["Mg", 0.6318, 0.8432, 0.8749], ["O", 0.1488, 0.8192, 0.6479], ["O", 0.8389, 0.8259, 0.6916], ["O", 0.0091, 0.518, 0.6484], ["O", 0.492, 0.6646, 0.9045], ["Al", 0.6631, 0.1739, 0.6676], ["Mg", 0.8213, 0.001, 0.6699], ["Al", 0.9883, 0.8283, 0.6689], ["O", 0.4914, 0.5027, 0.6482], ["Mg", 0.1199, 0.6231, 0.787], ["Al", 0.008, 0.683, 0.9505], ["O", 0.0266, 0.1748, 0.6956]]}, "definitions": "The barrier for holes is the channel's valence edge less the insulator's, and that for electrons is the insulator's conduction edge less the channel's. By our own rule, the glass's valence edge passes over one filled level for every 20 anions, which in oxides usually puts it 0.2 to 0.7 eV under the highest, and with nitrogen can put it further. Its conduction edge passes over up to as many empty levels that are spread over fewer than ten atoms.", "run_times": ["r²SCAN and HSE06 on the channel's crystal (4 atoms): 11 s on 16 vCPUs (Intel Xeon).", "melt, quench and vibrations of the glass with PET-MAD, 6 runs (129 atoms): 3,215 to 3,412 s each on 4 vCPUs (AMD EPYC).", "r²SCAN relaxation of the glass in the DFT code, 6 runs (129 atoms): 93 to 545 s each on 16 vCPUs (AMD EPYC, Intel Xeon).", "levels of the glass in the DFT code, once with HSE06 and twice with dielectric-dependent PBE0, 6 runs (129 atoms): 276 to 616 s each on 16 vCPUs (AMD EPYC, Intel Xeon).", "melt and quench of the insulator on the channel with PET-MAD, 10 runs (306 atoms): 802 to 1,807 s each on 16 vCPUs (AMD EPYC, Intel Xeon).", "r²SCAN relaxation of the stack in the DFT code, 10 runs (396 atoms): 288 to 1,041 s each on 16 vCPUs (AMD EPYC, Intel Xeon)."]}